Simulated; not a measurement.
{"formula": "Ba3P4", "space_group": "Fdd2", "property": "electronic permittivity and Born charges", "method": {"name": "HSE06 perturbation theory, with the ions held, on the structure from r²SCAN+rVV10", "program": "dft", "known_error": "In our tests of HSE06 on 19 crystals without moments, the electronic permittivity was typically 2% from the measured one, and at worst 35% too low."}, "notes": ["Those differ slightly, which adds to the error of any difference between the runs, and can by itself fail a check.", "The structure's stability wasn't tested in HSE06."], "caution": "Some of these results are doubtful; see the notes after them.", "structure": {"cell": {"a": 14.838, "b": 18.179, "c": 6.19}, "sites": [["Ba", "8a", 0, 0, 0], ["Ba", "16b", 0.0055, 0.1692, 0.4922], ["P", "16b", 0.0778, 0.4968, 0.0068], ["P", "16b", 0.097, 0.1729, 0.98]], "relaxed_in": "r²SCAN+rVV10", "starting_structure": "a measured one from the Crystallography Open Database"}, "values": {"electronic_permittivity": null, "refractive_index": null, "principal_refractive_indices": null, "birefringence": null, "reflectance_below_the_gap": null, "electronic_polarisability_Å3_per_formula_unit": null, "electronic_permittivity_tensor": null, "born_charges_e": null}, "ground_state": {"method": "r²SCAN+rVV10", "program": "dft", "energy_above_hull_meV_per_atom": 0, "magnetic_order": "none"}, "notes_on_the_results": {"notes": ["The numbers that follow are only as calculated, and are too unsure to count as results. The response to a field didn't converge with the k-points of our usual mesh, and no finer one was run.", "Electronic permittivity ε∞, with the ions held: 8.51 along a, 7.62 along b and 6.76 along c, with a mean of 7.63. Well below the gap and above the vibrations, the mean gives a refractive index of 2.762, and the birefringence is 0.316.", "Born charges in e, as means over directions: Ba1 +2.47 (principal values +1.45, +2.89 and +3.07), Ba2 +2.57 (principal values +1.93, +2.75 and +3.03), P1 −1.15 (principal values −1.90, −1.51 and −0.02), P2 −2.66 (principal values −3.46, −2.43 and −2.08).", "Where the gap without exact exchange is narrow or closed, as it is here, HSE06's electronic permittivity can be far off.", "The remaining notes are on the crystal's structure and ground state.", "At its size, the gap in r²SCAN+rVV10 is typically 20 to 40% too narrow, by our tests, and can be under half the real one."]}, "run_times": {"this_property": ["HSE06 single point (14 atoms, 24 k-points): 26 s on 16 vCPUs (AMD EPYC).", "HSE06 DFPT permittivity and Born charges with their ground state (14 atoms, 24 k-points): 15 min on 32 vCPUs (AMD EPYC).", "r²SCAN DFPT permittivity and Born charges with their ground state (14 atoms, 24 k-points): 1.8 min on 16 vCPUs (AMD EPYC).", "r²SCAN DFPT permittivity and Born charges with their ground state (14 atoms, 96 k-points, further k-points of its own for the field's response): 64 s on 16 vCPUs (AMD EPYC).", "Together these used 8.7 vCPU-hours."]}}